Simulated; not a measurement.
{"formula": "Cs2CdSnSe4", "space_group": "I-42m", "property": "band gap", "method": {"name": "HSE06, without phonons or spin–orbit coupling, but for the values that name the coupling", "program": "dft", "known_error": "In our tests on 150 semiconductors to which it gave 1 to 4 eV, HSE06 missed the measured gap by 0.3 eV on average, and was up to about 1 eV too narrow in ionic ones."}, "notes": ["The change that spin–orbit coupling makes to the gap is from HSE06 made self-consistent with it.", "In our tests on 16 gaps under 4 eV, HSE06 with the coupling was 0.2 eV narrower than measured on average, and it can be 1 eV narrower in an ionic crystal."], "structure": {"cell": {"a": 8.569, "c": 7.143}, "sites": [["Cs", "4c", 0, 0.5, 0], ["Cd", "2a", 0, 0, 0], ["Sn", "2b", 0, 0, 0.5], ["Se", "8i", 0.1596, 0.1596, 0.2657]], "relaxed_in": "r²SCAN+rVV10", "starting_structure": "a calculated one, made by putting other elements into a structure from the Materials Project or the Crystallography Open Database and relaxing it with the learned potential PET-OMat"}, "values": {"band_gap_eV": 2.68, "gap_type": "direct", "valence_top_at": "Γ", "conduction_bottom_at": "Γ", "least_direct_gap_eV": 2.68, "band_gap_with_spin_orbit_eV": 2.52, "least_direct_gap_with_spin_orbit_eV": 2.52}, "ground_state": {"method": "r²SCAN+rVV10", "program": "dft", "energy_above_hull_meV_per_atom": 0, "band_gap_eV": 2.16, "band_gap_with_spin_orbit_eV": 2.03, "magnetic_order": "none"}, "run_times": {"this_property": ["HSE06 single point with band energies (8 atoms, 32 k-points, bands at 1 k-point): 19 s on 16 vCPUs (AMD EPYC).", "HSE06 single point (8 atoms, 3×3×3 k-mesh): 7 s on 16 vCPUs (AMD EPYC).", "HSE06+SOC single point (8 atoms, 3×3×3 k-mesh): 46 s on 16 vCPUs (AMD EPYC).", "Together these used 19 vCPU-minutes."]}}